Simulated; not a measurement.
{"formula": "BaGa2B2O7", "space_group": "Cmcm", "property": "Bader charges", "method": {"name": "r²SCAN, with Bader's analysis of the density", "program": "our DFT code", "known_error": "In our tests on over 100 crystals, our DFT code's and VASP's mean charges of an element differed by 0.01 e in the median, and by about 0.3 e at most, in perchlorates, where our DFT code's match a calculation with all the electrons."}, "notes": ["Sites are numbered by element in the order of the structure's list, and are given only where an element's atoms differ by 0.05 e or more.", "A Bader charge is not an oxidation state: in a salt it's usually smaller, and in an alloy it also counts how the atoms share the space.", "Our own script averages the atoms' charges, and gives any maximum of the density on a bond between two like atoms of a non-metal or metalloid to those atoms.", "The remaining notes are on the crystal's structure and ground state.", "The gap in r²SCAN is typically 20 to 30% too narrow, by our tests."], "structure": {"cell": {"a": 11.707, "b": 8.73, "c": 5.81}, "sites": [["Ba", "4c", 0, 0.195, 0.25], ["Ga", "8g", 0.2085, 0.9191, 0.25], ["B", "8g", 0.1114, 0.6068, 0.25], ["O", "4c", 0, 0.6662, 0.25], ["O", "8e", 0.1336, 0, 0], ["O", "8g", 0.1336, 0.4531, 0.25], ["O", "8g", 0.1989, 0.7083, 0.25]], "relaxed_in": "r²SCAN", "starting_structure": "a measured one from the Crystallography Open Database"}, "values": {"mean_charges_e": {"Ba": 1.67, "Ga": 1.97, "B": 2.42, "O": -1.49}, "charges_of_unlike_sites_e": {"O1": -1.66, "O2": -1.35, "O3": -1.51, "O4": -1.53}, "mean_basin_volumes_Å3": {"Ba": 24.0, "Ga": 8.4, "B": 1.5, "O": 15.0}}, "ground_state": {"method": "r²SCAN", "program": "our DFT code", "energy_above_hull_meV_per_atom": 0, "magnetic_order": "none"}, "run_times": {"this_property": ["Our DFT code, r²SCAN single point with Bader charges (24 atoms, 175 k-points): 15 s on 16 vCPUs (Intel Xeon)."]}}